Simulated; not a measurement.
{"title": "Selective deposition: binding and first reactions of GeH₄ [germane] on amorphous Si₂N₂O with 1.7 NH₂, 3.4 OH and 3.4 NH per nm²", "notation": "A star marks what is bound to the surface.", "series": [{"series": "Selective deposition: GeH₄ [germane] on each surface", "what_changes": "the surface"}, {"series": "Selective deposition: each precursor on amorphous Si₂N₂O with 1.7 NH₂, 3.4 OH and 3.4 NH per nm²", "what_changes": "the precursor"}], "method": {"slab": "The slab was cut from a glass that learned NEP potentials quenched from the melt, and that r²SCAN+rVV10 relaxed to zero stress. Its lower part is held, and the cut bonds there are capped with H. The learned PET-MAD-S 1.6 annealed both the glass and the slab's top, and r²SCAN+rVV10 then chose among several forms. For this record DFT relaxed all but the 43 held atoms of the slab's 115 (Si₃₅N₃₈H₂₄O₁₈), in a periodic cell of 10.92 by 10.79 Å at 90° (1.18 nm²) that is 30 Å high.", "dft": "Plane-wave PAW DFT, with a cutoff of 540 eV (around which the plane waves fade out), the Γ point alone, Gaussian smearing of 0.01 eV and a dipole correction. Each gas is one molecule in a box, at the same cutoff. Structures were converged on r²SCAN+rVV10's own forces, to 0.03 eV/Å unless a doubt says otherwise, by our optimiser, in which a learned potential only chooses the next point. Each energy is then a single point with a search for lower electronic states, magnetic ones included. The values in HSE06-D3(BJ), optB88-vdW, rev-vdW-DF2 and ωB97M-V are such single points on r²SCAN+rVV10's structures, and not those methods' own minima or saddles.", "search_for_poses": "Poses of the whole molecule were proposed by the learned potential PET-MAD-S 1.6.0 and another learned potential, from 208 starts and by brief heating. DFT relaxed 6 of the lowest. The bound state is the lowest that stayed whole, of those and of the reactions' own starts, and a lower one may exist.", "search_for_reactions": "The sorts of reaction were chosen by rule, from the molecule's groups and the face's sites. Each was searched with the potential PET-MAD (PET-MAD-S 1.6, learned from r²SCAN without spin), with D3(BJ) added, from many docked starts at a few sites of each kind and from the lowest poses, by climbing from half-made bonds and by driving them. A second search with a learned potential proposed further paths. DFT followed the likeliest paths of the likeliest sorts, going by their tops and by how firmly their products are held. A product is its own path's, and a lower one may lie at another site. A saddle has a negative curvature in DFT, and was followed down on both sides. No barrier was searched for between the gas, the bound state and a path's own start. A lower path, or another reaction altogether, may exist.", "warnings": "The optimiser's points go through the program's interface for dynamics, which can warn of a trajectory's energy whenever the search jumps to an unrelated structure. A real change of electronic state at a given structure shows against its single point, and is then listed as a doubt.", "states": "All of these are r²SCAN+rVV10's, unless a key names another method. An atom's number is its place in the cell, and a bonded neighbour is any atom within about 1.3 times the sum of the covalent radii, which at a saddle can be a mere contact. Energies count from the surface before the step, with any arriving gas far away. An imaginary wavenumber is from DFT's curvature along a direction that the optimiser's model gave, so its size is a lower limit. A slab's gap and edges are those of the whole thin slab at its k-points, surface states and underside included, so they aren't the material's own. Where a molecule has no bound empty level, its LUMO is a state of its box. The dipole is the whole cell's, and is positive where its positive end is on top. Lists of vibrations hold the other atoms still, and so can give a smaller imaginary one. Positions are those of the molecule and the atoms that hold it, with the vacuum along +z."}, "known_errors": ["This method's transition states missed our check against measurements: r²SCAN+rVV10 put 18 of 19, mostly of small molecules on silicon and metals, lower against the gas than experiments do, and was off by 0.38 eV on average (76% of their mean size, or 3.7 decades in a rate at 250 °C), and rev-vdW-DF2 by 0.30 eV (59%). A second check judged r²SCAN+rVV10's mean errors by pass marks that we fixed beforehand. Its measurements are mostly of small molecules, and its desorptions mostly of weakly bound ones, near 200 K. The 55 free-energy barriers to desorption from metals were 22% off, mostly too high, which passes, but is no better than guessing one value for all (rev-vdW-DF2 was 30% off, mostly too low, and misses). Without Au and Ag r²SCAN+rVV10's error is 32%, which would miss. The 31 on bare oxides and graphite were 18% off, which passes (rev-vdW-DF2 was 29% off, and misses). The 20 prefactors of desorption were 1.5 decades off, mostly too high, which only just passes, but is no better than guessing one value for all. The 16 free-energy barriers to a first reaction on metals were 26% off, mostly too low, which misses (rev-vdW-DF2 was 26% off, mostly too low, and misses). The 14 free-energy barriers to a layer's decomposition on metals were 51% off, mostly too high, which misses, and is no better than guessing one value for all (rev-vdW-DF2 was 50% off, and misses). The worst was four times too high, in a perfect layer that left its fragments no free site, and 3 more layers gave no value. The 10 chances that a precursor reacts at a collision were 4.2 decades off, too high in 8, which misses, and is no better than guessing one value for all (rev-vdW-DF2 was 4.0 decades off, too high in 8, and misses). About half of those references are our estimates from the dose that saturates a face, whereas the calculation is for its best site. The 12 chances that H₂ or CH₄ reacts at a collision with a metal were 1.6 decades off, too high in 12, which passes (rev-vdW-DF2 was 1.0 decades off, too high in 10, and passes). The 43 full layers' densities were 27% off, which misses. On metals the outcome was right for 42 of 43 molecules that react on heating, and 18 of 27 that leave whole, which misses. Another 5 of its slowest cases hadn't ended. No rate was checked for a precursor of Mo, Ru or Hf, on a native oxide, or for any precursor on a layer.", "In r²SCAN+rVV10, 39 bound states moved by 0.02 eV on average (1% of the binding), and by 0.2 eV at most. The tops of 34 fastest reactions moved by 0.11 eV (11% of the barrier): four were lower by 0.1 to 0.5 eV, and three were higher, the worst by 0.8 and 1.2 eV. Once a slower reaction's top fell by 0.5 eV, which made it the fastest. Both searches share their potentials and their rules for sites, so they can miss the same path.", "Outside the rates, energies are electronic ones, extrapolated to no smearing, with no zero-point, thermal or entropy terms and no spin–orbit coupling. They hold for this slab and coverage, and the slab's size wasn't varied for this case.", "The face is one ideal slab, without steps, defects or impurities other than any that its description names, and it carries one such molecule in each cell.", "These are calculated steps on ideal slabs, and no forecast of whether or where a film grows, even where the methods agree. A rule that we built on such steps called 22 of 50 published cases of selective deposition rightly (44%), where always saying “no selectivity” gets 25.", "The Si₂N₂O slab isn't in its lowest form. The values here count from the slab as it was prepared, unless they say otherwise."], "doubts": ["This is one patch of 1.2 nm² of one glass, whose sites differ from each other and from other patches'. Its top has tetrahedra that share an edge, which may be unusually reactive."], "binding": {"value": {"quantity": "adsorption energy, which is negative where it binds. With its sign turned it's the barrier to desorption, if none lies in the way of adsorption", "eV": {"r²SCAN+rVV10": -0.3, "HSE06-D3(BJ)": -0.35, "optB88-vdW": -0.34, "rev-vdW-DF2": -0.24, "ωB97M-V": -0.33}, "agreement": "The slab's 5 methods with dispersion agree on the sign, and span 0.11 eV, or 37% of r²SCAN+rVV10's value."}, "relaxed_poses_above_the_lowest_in_r²SCAN+rVV10_eV": "0.00, 0.00, 0.00, 0.02, 0.02, 0.02. These are the relaxations' own energies, before any search for a lower magnetic state.", "held_by": "no bond or hydrogen bond, going by distances", "shortest_distances_Å": {"its Ge to the face's O": 3.44}, "states": {"the surface alone": {"bonded_neighbours_Å": {"O111": "H112 0.97, Si82 1.62", "H114": "N113 1.01"}, "bader_charges_e": {"O111": -1.47, "H114": 0.39}, "gap_eV": {"r²SCAN+rVV10": 4.45, "HSE06-D3(BJ)": 5.21}, "band_edges_from_the_vacuum_eV": {"r²SCAN+rVV10": {"highest_filled": -5.58, "lowest_empty": -1.13}, "HSE06-D3(BJ)": {"highest_filled": -6.24, "lowest_empty": -1.03}}, "dipole_e_Å": -0.1}, "the free molecule": {"bonded_neighbours_Å": {"Ge116": "H118 1.52, H120 1.52, H119 1.52, H117 1.52", "H118": "Ge116 1.52"}, "bader_charges_e": {"Ge116": 1.32, "H118": -0.33}, "homo_lumo_gap_eV": {"r²SCAN+rVV10": 8.5, "HSE06-D3(BJ)": 8.66}}, "the bound molecule": {"bonded_neighbours_Å": {"O111": "H112 0.97, Si82 1.63", "H114": "N113 1.01", "Ge116": "H120 1.52, H117 1.52, H119 1.52, H118 1.53", "H118": "Ge116 1.53"}, "bader_charges_e": {"O111": -1.47, "H114": 0.39, "Ge116": 1.34, "H118": -0.35, "sum over the atoms from the gas": 0.02}, "gap_eV": {"r²SCAN+rVV10": 4.43, "HSE06-D3(BJ)": 5.17}, "dipole_e_Å": -0.11}}, "vibrations": {"method": "r²SCAN+rVV10, harmonic, with imaginary wavenumbers written as negative", "moving_atoms": "H4Ge", "zero_point_energy_less_the_reactants_eV": 0.04, "wavenumbers_per_cm": [2183, 2173, 2163, 2138, 942, 928, 831, 818, 815, 262, 192, 123, 44, 42, 35]}, "positions_Å": "Si82 2.24 5.01 15.46; O111 2.81 4.14 16.72; H112 3.34 3.37 16.44; N113 6.31 2.19 17.06; H114 5.96 2.87 17.72; Ge116 5.22 6.06 18.24; H117 3.84 6.54 18.64; H118 5.50 4.72 18.93; H119 6.27 7.06 18.68; H120 5.29 5.85 16.74"}, "reactions": [{"sort": "exchange of its H with the face's O–H", "equation": "O–H* + GeH₄ → O–GeH₃* + H₂", "reacting_bonds": {"where_the_path's_search_began": "at an OH bonded to one Si, with that group's own hydrogen", "bonds_to_form": ["H110–H117", "Ge116–O109"], "bonds_to_break": ["O109–H110", "Ge116–H117"]}, "outcome": "One saddle was found on the path.", "values": [{"quantity": "barrier, from the bound molecule to the highest saddle", "eV": {"r²SCAN+rVV10": 1.65, "HSE06-D3(BJ)": 1.69, "optB88-vdW": 1.47, "rev-vdW-DF2": 1.48, "ωB97M-V": 1.76}, "agreement": "The slab's 5 methods with dispersion span 0.29 eV, or 18% of r²SCAN+rVV10's value."}, {"quantity": "energy of the highest saddle, from the reactants apart", "eV": {"r²SCAN+rVV10": 1.36, "HSE06-D3(BJ)": 1.34, "optB88-vdW": 1.14, "rev-vdW-DF2": 1.24, "ωB97M-V": 1.43}, "agreement": "The slab's 5 methods with dispersion agree on the sign, and span 0.29 eV, or 21% of r²SCAN+rVV10's value."}, {"quantity": "reaction energy with all the products on the surface, from the reactants apart", "eV": {"r²SCAN+rVV10": -0.21, "HSE06-D3(BJ)": -0.24, "optB88-vdW": -0.34, "rev-vdW-DF2": -0.2, "ωB97M-V": -0.23}, "agreement": "The slab's 5 methods with dispersion agree on the sign, and span 0.14 eV, or 67% of r²SCAN+rVV10's value."}, {"quantity": "reaction energy with the by-product in the gas, from the reactants apart", "eV": {"r²SCAN+rVV10": -0.15, "HSE06-D3(BJ)": -0.16, "optB88-vdW": -0.25, "rev-vdW-DF2": -0.13, "ωB97M-V": -0.15}, "agreement": "The slab's 5 methods with dispersion agree on the sign, and span 0.12 eV, or 80% of r²SCAN+rVV10's value."}, {"quantity": "desorption energy of the by-product, which includes the surface's relaxation afterwards, with no barrier searched for", "eV": {"r²SCAN+rVV10": 0.06, "HSE06-D3(BJ)": 0.08, "optB88-vdW": 0.09, "rev-vdW-DF2": 0.07, "ωB97M-V": 0.07}, "agreement": "The slab's 5 methods with dispersion agree on the sign, and span 0.03 eV, about a value near zero."}], "states": [{"state": "the path's start", "is": "a minimum", "energy_eV": -0.16, "lengths_Å": {"H110–H117": 3.51, "Ge116–O109": 3.93, "O109–H110": 0.96, "Ge116–H117": 1.53}, "bonded_neighbours_Å": {"O109": "H110 0.96, Si80 1.62", "H110": "O109 0.96", "Ge116": "H119 1.52, H118 1.52, H120 1.52, H117 1.53", "H117": "Ge116 1.53"}, "bader_charges_e": {"O109": -1.45, "H110": 0.61, "Ge116": 1.36, "H117": -0.36, "sum over the atoms from the gas": 0.02}, "gap_eV": {"r²SCAN+rVV10": 4.4, "HSE06-D3(BJ)": 5.14}, "dipole_e_Å": -0.15}, {"state": "the saddle", "is": "a saddle", "energy_eV": 1.36, "lengths_Å": {"H110–H117": 0.79, "Ge116–O109": 3.28, "O109–H110": 1.72, "Ge116–H117": 2.26}, "angles_deg": {"O109–H110–H117": 177, "Ge116–H117–H110": 88, "H110–O109–Ge116": 44, "H117–Ge116–O109": 50}, "imaginary_wavenumber_per_cm": 194, "bonded_neighbours_Å": {"O109": "Si80 1.54", "H110": "H117 0.79", "Ge116": "H120 1.50, H119 1.51, H118 1.52, O104 1.97", "H117": "H110 0.79"}, "bader_charges_e": {"O109": -1.6, "H110": 0.22, "Ge116": 1.56, "H117": -0.22}, "gap_eV": {"r²SCAN+rVV10": 4.31, "HSE06-D3(BJ)": 5.11}, "dipole_e_Å": -0.13, "other_bonds_since_the_reactants": "O104–Ge116 formed"}, {"state": "the path's end", "is": "a minimum", "energy_eV": -0.21, "lengths_Å": {"H110–H117": 0.74, "Ge116–O109": 1.8, "O109–H110": 2.77, "Ge116–H117": 4.07}, "bonded_neighbours_Å": {"O109": "Si80 1.60, Ge116 1.80", "H110": "H117 0.74", "Ge116": "H120 1.51, H119 1.52, H118 1.53, O109 1.80", "H117": "H110 0.74"}, "bader_charges_e": {"O109": -1.52, "H110": 0.02, "Ge116": 1.63, "H117": -0.02}, "gap_eV": {"r²SCAN+rVV10": 4.49, "HSE06-D3(BJ)": 5.29}, "dipole_e_Å": -0.04}, {"state": "the surface after the step", "is": "a minimum", "lengths_Å": {"Ge116–O109": 1.79}, "bonded_neighbours_Å": {"O109": "Si80 1.60, Ge116 1.79", "Ge116": "H120 1.51, H119 1.52, H118 1.53, O109 1.79"}, "bader_charges_e": {"O109": -1.52, "Ge116": 1.64}, "gap_eV": {"r²SCAN+rVV10": 4.46, "HSE06-D3(BJ)": 5.21}, "band_edges_from_the_vacuum_eV": {"r²SCAN+rVV10": {"highest_filled": -5.48, "lowest_empty": -1.02}, "HSE06-D3(BJ)": {"highest_filled": -6.13, "lowest_empty": -0.92}}, "dipole_e_Å": -0.03}, {"state": "the leaving gas", "is": "a molecule of H₂", "lengths_Å": {"H110–H117": 0.74}, "bonded_neighbours_Å": {"H110": "H117 0.74", "H117": "H110 0.74"}, "bader_charges_e": {"H110": 0.0, "H117": 0.0}, "homo_lumo_gap_eV": {"r²SCAN+rVV10": 10.91, "HSE06-D3(BJ)": 11.49}}], "vibrations_at_its_top": {"method": "r²SCAN+rVV10, harmonic, with imaginary wavenumbers written as negative", "moving_atoms": "H6GeO2", "zero_point_energy_less_the_reactants_eV": -0.02, "wavenumbers_per_cm": [3588, 2637, 2310, 2227, 2184, 1388, 1029, 934, 920, 864, 855, 839, 820, 741, 687, 640, 547, 456, 259, 255, 222, 216, 181, 118, 75, 64, -186]}, "positions_Å": {"the saddle": "Si80 11.16 0.98 15.35; O104 7.29 -2.63 16.01; O109 10.42 1.12 16.69; H110 9.17 0.81 17.83; Ge116 8.00 -1.07 16.98; H117 8.59 0.64 18.34; H118 6.70 -0.67 17.65; H119 8.96 -1.86 17.84; H120 8.49 -0.28 15.81", "the surface after the step": "Si80 11.27 0.88 15.25; O109 10.56 0.98 16.69; Ge116 9.12 0.20 17.42; H118 8.75 1.15 18.55; H119 9.58 -1.14 17.96; H120 8.06 0.11 16.35"}}, {"sort": "loss of a proton from its Ge–H to the face's N or O", "equation": "GeH₄ → GeH₃* + H*, with the H going to the face's N or O, opening one of the face's Si–N bonds", "reacting_bonds": {"where_the_path's_search_began": "with the molecule's H brought to an NH bonded to two Si, and its Ge to a Si atom bonded to four N and one Si, across the bond between those", "bonds_to_form": ["H118–N83", "Ge116–Si72"], "bonds_to_break": ["Ge116–H118", "N83–Si72"]}, "outcome": "One saddle was found on the path.", "doubts": ["Some of these results are doubtful; see the notes after them."], "values": [{"quantity": "barrier, from the bound molecule to the highest saddle", "eV": {"r²SCAN+rVV10": 1.82, "HSE06-D3(BJ)": 1.75, "optB88-vdW": 1.72, "rev-vdW-DF2": 1.67, "ωB97M-V": 1.9}, "agreement": "The slab's 5 methods with dispersion span 0.23 eV, or 13% of r²SCAN+rVV10's value."}, {"quantity": "energy of the highest saddle, from the reactants apart", "eV": {"r²SCAN+rVV10": 1.53, "HSE06-D3(BJ)": 1.4, "optB88-vdW": 1.39, "rev-vdW-DF2": 1.43, "ωB97M-V": 1.57}, "agreement": "The slab's 5 methods with dispersion agree on the sign, and span 0.18 eV, or 12% of r²SCAN+rVV10's value."}, {"quantity": "reaction energy with all the products on the surface, from the reactants apart", "eV": {"r²SCAN+rVV10": -0.15, "HSE06-D3(BJ)": -0.26, "optB88-vdW": -0.23, "rev-vdW-DF2": -0.14, "ωB97M-V": -0.14}, "agreement": "The slab's 5 methods with dispersion agree on the sign, and span 0.12 eV, or 80% of r²SCAN+rVV10's value."}], "states": [{"state": "the saddle", "is": "a saddle", "energy_eV": 1.53, "lengths_Å": {"H118–N83": 1.04, "Ge116–Si72": 3.47, "Ge116–H118": 2.55, "N83–Si72": 1.87}, "angles_deg": {"Ge116–H118–N83": 124, "Si72–N83–H118": 102, "H118–Ge116–Si72": 42, "N83–Si72–Ge116": 67}, "imaginary_wavenumber_per_cm": 46, "bonded_neighbours_Å": {"Si72": "N67 1.71, N77 1.75, N58 1.75, N83 1.87, Si64 2.43", "N83": "H100 1.03, H118 1.04, Si80 1.83, Si72 1.87", "Ge116": "H117 1.57, H120 1.57, H119 1.59", "H118": "N83 1.04"}, "bader_charges_e": {"Si72": 3.15, "N83": -1.77, "Ge116": 0.53, "H118": 0.46, "sum over the atoms from the gas": -0.23}, "gap_eV": {"r²SCAN+rVV10": 3.04, "HSE06-D3(BJ)": 3.5}, "dipole_e_Å": -0.76}, {"state": "the path's end", "is": "a minimum", "energy_eV": -0.15, "lengths_Å": {"H118–N83": 1.01, "Ge116–Si72": 2.38, "Ge116–H118": 2.72, "N83–Si72": 3.69}, "bonded_neighbours_Å": {"Si72": "N67 1.73, N77 1.77, N58 1.77, Ge116 2.38, Si64 2.44", "N83": "H100 1.01, H118 1.01, Si80 1.69", "Ge116": "H117 1.51, H120 1.53, H119 1.54, Si72 2.38", "H118": "N83 1.01"}, "bader_charges_e": {"Si72": 2.48, "N83": -1.61, "Ge116": 0.87, "H118": 0.42, "sum over the atoms from the gas": 0.33}, "gap_eV": {"r²SCAN+rVV10": 4.43, "HSE06-D3(BJ)": 5.24}, "dipole_e_Å": -0.09}], "notes_on_the_results": {"doubts": ["Its top has no imaginary vibration among the atoms that were moved, so it's very flat, or needs more of the face to move."]}}, {"sort": "exchange of its H with the face's N–H", "equation": "N–H* + GeH₄ → N–GeH₃* + H₂", "reacting_bonds": {"where_the_path's_search_began": "at an NH₂ bonded to one Si, with that group's own hydrogen", "bonds_to_form": ["H114–H118", "Ge116–N113"], "bonds_to_break": ["N113–H114", "Ge116–H118"]}, "outcome": "One saddle was found on the path.", "values": [{"quantity": "barrier, from the bound molecule to the highest saddle", "eV": {"r²SCAN+rVV10": 1.85, "HSE06-D3(BJ)": 1.84, "optB88-vdW": 1.77, "rev-vdW-DF2": 1.73, "ωB97M-V": 1.97}, "agreement": "The slab's 5 methods with dispersion span 0.24 eV, or 13% of r²SCAN+rVV10's value."}, {"quantity": "energy of the highest saddle, from the reactants apart", "eV": {"r²SCAN+rVV10": 1.56, "HSE06-D3(BJ)": 1.49, "optB88-vdW": 1.44, "rev-vdW-DF2": 1.49, "ωB97M-V": 1.64}, "agreement": "The slab's 5 methods with dispersion agree on the sign, and span 0.20 eV, or 13% of r²SCAN+rVV10's value."}, {"quantity": "reaction energy with all the products on the surface, from the reactants apart", "eV": {"r²SCAN+rVV10": 0.0, "HSE06-D3(BJ)": -0.04, "optB88-vdW": -0.09, "rev-vdW-DF2": 0.02, "ωB97M-V": -0.03}, "agreement": "The slab's 5 methods with dispersion lie on both sides of zero, and span 0.11 eV."}, {"quantity": "reaction energy with the by-product in the gas, from the reactants apart", "eV": {"r²SCAN+rVV10": 0.06, "HSE06-D3(BJ)": 0.05, "optB88-vdW": -0.02, "rev-vdW-DF2": 0.07, "ωB97M-V": 0.06}, "agreement": "The slab's 5 methods with dispersion lie on both sides of zero, and span 0.09 eV, about a value near zero."}, {"quantity": "desorption energy of the by-product, which includes the surface's relaxation afterwards, with no barrier searched for", "eV": {"r²SCAN+rVV10": 0.07, "HSE06-D3(BJ)": 0.09, "optB88-vdW": 0.07, "rev-vdW-DF2": 0.05, "ωB97M-V": 0.08}, "agreement": "The slab's 5 methods with dispersion agree on the sign, and span 0.04 eV, about a value near zero."}], "states": [{"state": "the saddle", "is": "a saddle", "energy_eV": 1.56, "lengths_Å": {"H114–H118": 1.82, "Ge116–N113": 1.99, "N113–H114": 1.04, "Ge116–H118": 2.28}, "angles_deg": {"N113–H114–H118": 119, "Ge116–H118–H114": 69, "H114–N113–Ge116": 97, "H118–Ge116–N113": 71}, "imaginary_wavenumber_per_cm": 375, "bonded_neighbours_Å": {"N113": "H115 1.02, H114 1.04, Si84 1.80, Ge116 1.99", "H114": "N113 1.04", "Ge116": "H119 1.51, H117 1.51, H120 1.56, N113 1.99", "H118": "none"}, "bader_charges_e": {"N113": -1.53, "H114": 0.45, "Ge116": 1.5, "H118": -0.58}, "gap_eV": {"r²SCAN+rVV10": 4.09, "HSE06-D3(BJ)": 4.66}, "dipole_e_Å": -0.21}, {"state": "the path's end", "is": "a minimum", "energy_eV": 0.0, "lengths_Å": {"H114–H118": 0.75, "Ge116–N113": 1.85, "N113–H114": 2.64, "Ge116–H118": 3.51}, "bonded_neighbours_Å": {"N113": "H115 1.01, Si84 1.71, Ge116 1.85", "H114": "H118 0.75", "Ge116": "H119 1.52, H120 1.53, H117 1.53, N113 1.85", "H118": "H114 0.75"}, "bader_charges_e": {"N113": -1.75, "H114": 0.01, "Ge116": 1.56, "H118": 0.0}, "gap_eV": {"r²SCAN+rVV10": 4.51, "HSE06-D3(BJ)": 5.31}, "dipole_e_Å": -0.1}, {"state": "the surface after the step", "is": "a minimum", "lengths_Å": {"Ge116–N113": 1.85}, "bonded_neighbours_Å": {"N113": "H115 1.01, Si84 1.70, Ge116 1.85", "Ge116": "H119 1.52, H120 1.53, H117 1.53, N113 1.85"}, "bader_charges_e": {"N113": -1.75, "Ge116": 1.56}, "gap_eV": {"r²SCAN+rVV10": 4.42, "HSE06-D3(BJ)": 5.2}, "band_edges_from_the_vacuum_eV": {"r²SCAN+rVV10": {"highest_filled": -5.61, "lowest_empty": -1.2}, "HSE06-D3(BJ)": {"highest_filled": -6.27, "lowest_empty": -1.07}}, "dipole_e_Å": -0.11}]}], "rates": {"about": "Rates are by transition-state theory, from each named method's energies on r²SCAN+rVV10's structures, with a value for each temperature. The spread is the range of the methods' logarithms. rev-vdW-DF2 and optB88-vdW are close kin, so their agreement shows little. Gases are ideal, with their translation, rigid rotation, symmetry number and spin. Calculated vibrations are r²SCAN+rVV10's harmonic ones, of the whole molecule and of the surface's light atoms that it engages. A small imaginary one counts as real, and any under 50 cm⁻¹ is raised to that. Estimated vibrations come from a rule of ours, which turns a gas's rigid motions into soft vibrations and is fitted to calculated ones, so their prefactors are only typical ones. On 919 calculated states, most of them outside that fit, it misses the free energy's thermal part by 12% on average (about 13-fold in a rate at 280 °C), and by far more with bulky ligands, so it's shifted to match a like calculated state where there is one. Every site is taken to cover 0.2 nm², to match the calculated one, to ignore its neighbours and to trap each molecule that strikes it while it's empty. Desorption follows from that by detailed balance. “At once” marks a constant over kT/h, about 10¹³ s⁻¹, where this theory fails and no spread is given. A reaction's rate is how fast an unreacted site is converted for good, if that were its only reaction. A product can fall back until its by-product leaves, or until a further step uses it up, which is assumed to take a second. Only the time that a site spends unreacted is counted, so a rate can exceed that step's. The rate includes the wait for a molecule, so it can't exceed the collisions, and methods that all reach that limit may still differ on the barrier. Tunnelling, other conformers and a weakly bound molecule's free gliding are left out, so the spread isn't the whole error. These are single steps on an ideal face, and not rates of growth.", "celsius": [150, 250, 350, 450], "gas_pressure_Pa": 10, "log10_collisions_with_a_site_per_second": [4.5, 4.4, 4.4, 4.3], "the_whole_molecule": {"vibrations": "calculated", "entropy_of_adsorption_J_per_mol_K_at_250_C_and_1_bar": -115, "desorption": {"log10_prefactor_per_second_at_250_C": 14.2, "arrhenius_activation_energy_eV_at_250_C": {"r²SCAN+rVV10": 0.18, "rev-vdW-DF2": 0.13, "optB88-vdW": 0.22, "HSE06-D3(BJ)": 0.24, "ωB97M-V": 0.22}, "log10_rate_constant_per_second": {"r²SCAN+rVV10": [12.1, 12.5, 12.8, 12.9], "rev-vdW-DF2": [12.7, 13.0, "at once", "at once"], "optB88-vdW": [11.5, 12.1, 12.4, 12.6], "HSE06-D3(BJ)": [11.4, 12.0, 12.3, 12.5], "ωB97M-V": [11.6, 12.1, 12.4, 12.6], "spread": [1.3, 1.0, null, null]}}, "log10_share_of_sites_taken_if_it_did_not_react": {"r²SCAN+rVV10": [-7.6, -8.1, -8.4, -8.6], "rev-vdW-DF2": [-8.2, -8.6, -8.8, -9.0], "optB88-vdW": [-7.1, -7.7, -8.0, -8.3], "HSE06-D3(BJ)": [-6.9, -7.5, -7.9, -8.2], "ωB97M-V": [-7.1, -7.7, -8.1, -8.3], "spread": [1.3, 1.1, 0.9, 0.8]}}, "reactions": [{"equation": "O–H* + GeH₄ → O–GeH₃* + H₂", "vibrations": "calculated", "over_its_transition_state_from_the_bound_molecule": {"log10_prefactor_per_second_at_250_C": 11.1, "arrhenius_activation_energy_eV_at_250_C": {"r²SCAN+rVV10": 1.56, "rev-vdW-DF2": 1.38, "optB88-vdW": 1.38, "HSE06-D3(BJ)": 1.6, "ωB97M-V": 1.67}, "log10_rate_constant_per_second": {"r²SCAN+rVV10": [-7.4, -3.9, -1.5, 0.3], "rev-vdW-DF2": [-5.4, -2.2, -0.1, 1.5], "optB88-vdW": [-5.3, -2.2, 0.0, 1.5], "HSE06-D3(BJ)": [-7.9, -4.3, -1.8, 0.0], "ωB97M-V": [-8.7, -4.9, -2.3, -0.5], "spread": [3.4, 2.7, 2.3, 2.0]}}, "log10_reverse_rate_constant_per_second": {"r²SCAN+rVV10": [-9.2, -5.6, -3.2, -1.5], "rev-vdW-DF2": [-7.6, -4.4, -2.2, -0.6], "optB88-vdW": [-8.1, -4.7, -2.5, -0.9], "HSE06-D3(BJ)": [-9.4, -5.8, -3.4, -1.7], "ωB97M-V": [-10.2, -6.5, -4.0, -2.1], "spread": [2.6, 2.1, 1.8, 1.5]}, "desorption_of_its_by_product": {"log10_prefactor_per_second_at_250_C": 12.0, "log10_rate_constant_per_second": {"r²SCAN+rVV10": [12.4, 12.3, 12.3, 12.2], "rev-vdW-DF2": [12.3, 12.2, 12.2, 12.1], "optB88-vdW": [12.0, 12.0, 12.0, 12.0], "HSE06-D3(BJ)": [12.1, 12.1, 12.1, 12.0], "ωB97M-V": [12.2, 12.2, 12.2, 12.1], "spread": [0.4, 0.3, 0.3, 0.2]}}, "log10_chance_that_a_colliding_molecule_reacts_before_it_leaves": {"r²SCAN+rVV10": [-19.5, -16.4, -14.2, -12.6], "rev-vdW-DF2": [-18.1, -15.2, -13.3, -11.8], "optB88-vdW": [-16.8, -14.2, -12.4, -11.1], "HSE06-D3(BJ)": [-19.3, -16.2, -14.1, -12.5], "ωB97M-V": [-20.3, -17.0, -14.8, -13.1], "spread": [3.5, 2.8, 2.4, 2.0]}, "log10_rate_per_site_per_second_if_it_were_the_only_reaction": {"r²SCAN+rVV10": [-15.0, -11.9, -9.8, -8.3], "rev-vdW-DF2": [-13.6, -10.8, -8.9, -7.5], "optB88-vdW": [-12.4, -9.8, -8.0, -6.8], "HSE06-D3(BJ)": [-14.8, -11.8, -9.7, -8.2], "ωB97M-V": [-15.8, -12.6, -10.4, -8.8], "spread": [3.4, 2.8, 2.4, 2.0]}}, {"equation": "GeH₄ → GeH₃* + H*, with the H going to the face's N or O, opening one of the face's Si–N bonds", "note": "By r²SCAN+rVV10 at 450 °C its product mostly falls back, so its rate rests on the assumed further step, and would be higher if that is quicker.", "vibrations": "calculated and estimated", "over_its_transition_state_from_the_bound_molecule": {"log10_prefactor_per_second_at_250_C": 11.1, "log10_rate_constant_per_second": {"r²SCAN+rVV10": [-9.5, -5.5, -2.9, -0.9], "rev-vdW-DF2": [-7.7, -4.1, -1.6, 0.1], "optB88-vdW": [-8.3, -4.6, -2.1, -0.2], "HSE06-D3(BJ)": [-8.6, -4.8, -2.2, -0.4], "ωB97M-V": [-10.4, -6.3, -3.5, -1.5], "spread": [2.7, 2.2, 1.9, 1.6]}}, "log10_rate_per_site_per_second_if_it_were_the_only_reaction": {"r²SCAN+rVV10": [-17.1, -13.6, -11.6, -11.6], "rev-vdW-DF2": [-15.9, -12.7, -11.5, -11.6], "optB88-vdW": [-15.4, -12.2, -10.8, -11.0], "HSE06-D3(BJ)": [-15.5, -12.3, -10.7, -10.8], "ωB97M-V": [-17.5, -14.0, -11.8, -11.7], "spread": [2.1, 1.8, 1.1, 0.9]}}, {"equation": "N–H* + GeH₄ → N–GeH₃* + H₂", "vibrations": "calculated and estimated", "over_its_transition_state_from_the_bound_molecule": {"log10_prefactor_per_second_at_250_C": 10.8, "log10_rate_constant_per_second": {"r²SCAN+rVV10": [-10.4, -6.4, -3.6, -1.6], "rev-vdW-DF2": [-9.0, -5.2, -2.6, -0.8], "optB88-vdW": [-9.5, -5.6, -3.0, -1.1], "HSE06-D3(BJ)": [-10.2, -6.2, -3.5, -1.5], "ωB97M-V": [-11.9, -7.5, -4.6, -2.5], "spread": [2.9, 2.3, 2.0, 1.7]}}, "log10_rate_per_site_per_second_if_it_were_the_only_reaction": {"r²SCAN+rVV10": [-18.0, -14.4, -12.0, -10.2], "rev-vdW-DF2": [-17.2, -13.8, -11.4, -9.7], "optB88-vdW": [-16.5, -13.3, -11.0, -9.3], "HSE06-D3(BJ)": [-17.2, -13.8, -11.4, -9.7], "ωB97M-V": [-19.0, -15.2, -12.7, -10.8], "spread": [2.5, 1.9, 1.7, 1.5]}}]}, "run_times": ["placing of the adsorbate's starts, by geometry alone: 2 s on 4 vCPUs (AMD EPYC).", "relaxations with a learned potential, and not DFT, 2 runs (120 atoms): 1 to 23 s each on one shared H100.", "anneals by molecular dynamics, and relaxations with a learned potential, and not DFT, 4 runs (118 to 120 atoms): 38 to 49 s each on one shared H100.", "search for poses with the learned potential PET-MAD-S 1.6.0 and D3 (120 atoms): 1,438 s on 16 vCPUs (AMD EPYC).", "r²SCAN+rVV10 relaxation, with the learned potential PET-MAD choosing the steps, 15 runs (115 to 120 atoms): 35 to 154 s each on 16 vCPUs (AMD EPYC, Intel Xeon).", "r²SCAN+rVV10 single point, with a search for lower electronic states, 19 runs (115 to 120 atoms): 38 to 209 s each on 16 vCPUs (AMD EPYC, Intel Xeon).", "r²SCAN+rVV10 relaxation of a molecule in the DFT code, with the learned potential PET-MAD choosing the steps, 3 runs (2 to 5 atoms): 23 to 67 s each on 8 vCPUs (AMD EPYC, Intel Xeon).", "r²SCAN+rVV10 single point of a molecule in the DFT code, with a search for lower electronic states, 3 runs (2 to 5 atoms): 17 to 152 s each on 8 vCPUs (AMD EPYC, Intel Xeon).", "search for the step's paths with the learned potential PET-MAD and D3(BJ), 3 runs (120 atoms): 3,762 to 8,516 s each on 16 vCPUs (AMD EPYC).", "first guesses at the step's saddles with the learned potential PET-MAD and D3(BJ), 3 runs (120 atoms): 427 to 561 s each on 16 vCPUs (AMD EPYC).", "searches for saddles and their ends with a learned potential, and not DFT, 9 runs (120 atoms): 14 to 260 s each on one shared H100.", "turning groups about their bonds, with no energies, 3 runs: 3 to 5 s each on 4 vCPUs (AMD EPYC, Intel Xeon).", "checks of the proposed structures with the learned potential PET-MAD and D3(BJ), 3 runs (120 atoms): 131 to 281 s each on 8 vCPUs (AMD EPYC, Intel Xeon).", "r²SCAN+rVV10 search for saddles and their ends in the DFT code, with the learned potential PET-MAD choosing the steps, 3 runs (120 atoms): 530 to 725 s each on 32 vCPUs (AMD EPYC).", "rev-vdW-DF2 single point of a molecule in the DFT code, with a search for lower electronic states, 3 runs (2 to 5 atoms): 11 to 40 s each on 8 vCPUs (Intel Xeon).", "optB88-vdW single point of a molecule in the DFT code, with a search for lower electronic states, 3 runs (2 to 5 atoms): 14 to 40 s each on 8 vCPUs (AMD EPYC, Intel Xeon).", "HSE06-D3(BJ) single point of a molecule in the DFT code, with a search for lower electronic states, 3 runs (2 to 5 atoms): 10 to 40 s each on 8 vCPUs (AMD EPYC, Intel Xeon).", "ωB97M-V single point of a molecule in the DFT code, with a search for lower electronic states, 3 runs (2 to 5 atoms): 31 to 97 s each on 8 vCPUs (AMD EPYC, Intel Xeon).", "rev-vdW-DF2 single point, with a search for lower electronic states, 3 runs (115 to 120 atoms): 25 to 92 s each on 16 vCPUs (AMD EPYC, Intel Xeon).", "optB88-vdW single point, with a search for lower electronic states, 3 runs (115 to 120 atoms): 29 to 38 s each on 16 vCPUs (AMD EPYC).", "HSE06-D3(BJ) single point, with a search for lower electronic states (115 atoms): 16 s on one H200.", "ωB97M-V single point, with a search for lower electronic states (115 atoms): 33 s on one H200.", "rev-vdW-DF2 single points on 3 structures in the DFT code, with a search for lower electronic states (120 atoms): 134 s on 16 vCPUs (AMD EPYC).", "optB88-vdW single points on 3 structures in the DFT code, with a search for lower electronic states (120 atoms): 111 s on 16 vCPUs (AMD EPYC).", "HSE06-D3(BJ) single points on 3 structures in the DFT code, with a search for lower electronic states (120 atoms): 446 s on 16 vCPUs (AMD EPYC).", "ωB97M-V single points on 3 structures in the DFT code, with a search for lower electronic states (120 atoms): 1,715 s on 16 vCPUs (AMD EPYC).", "HSE06-D3(BJ) single point, with a search for lower electronic states, 2 runs (115 to 120 atoms): 129 to 400 s each on 16 vCPUs (AMD EPYC, Intel Xeon).", "ωB97M-V single point, with a search for lower electronic states, 2 runs (115 to 120 atoms): 666 to 1,805 s each on 16 vCPUs (AMD EPYC, Intel Xeon).", "rev-vdW-DF2 single points on 4 structures in the DFT code, with a search for lower electronic states, 2 runs (120 atoms): 191 to 298 s each on 16 vCPUs (AMD EPYC, Intel Xeon).", "optB88-vdW single points on 4 structures in the DFT code, with a search for lower electronic states, 2 runs (120 atoms): 204 to 418 s each on 16 vCPUs (Intel Xeon).", "HSE06-D3(BJ) single points on 4 structures in the DFT code, with a search for lower electronic states, 2 runs (120 atoms): 530 to 2,851 s each on 16 vCPUs (AMD EPYC, Intel Xeon).", "ωB97M-V single points on 4 structures in the DFT code, with a search for lower electronic states, 2 runs (120 atoms): 1,837 to 2,278 s each on 16 vCPUs (AMD EPYC).", "r²SCAN+rVV10 force constants by finite differences in the DFT code, 10 runs (115 to 120 atoms): 155 to 1,447 s each on 16 vCPUs (AMD EPYC, Intel Xeon).", "r²SCAN+rVV10 force constants by finite differences in the DFT code, 2 runs (2 to 5 atoms): 23 to 137 s each on 8 vCPUs (AMD EPYC, Intel Xeon)."]}